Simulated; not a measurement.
{"formula": "Bi12GeO20", "space_group": "I23", "property": "relaxed structure and ground state", "method": {"name": "rev-vdW-DF2", "program": "VASP 6.6.1", "in_general": "The crystal is relaxed with density functional theory in VASP, a plane-wave PAW code, using rev-vdW-DF2, a nonlocal van der Waals functional, with spin. DFT starts from a learned potential's guess (PET-MAD or PET-OMat) where that lies near the starting structure, and from the starting structure too where the guess goes far. A few collinear magnetic orders are tried wherever a moment survives, and the relaxation keeps the starting symmetry unless such an order lowers it. All this is at 0 K, for perfectly ordered crystals, without zero-point energy, spin–orbit coupling or a Hubbard U. VASP gives the energies, forces and stresses, and our own optimiser moves the atoms and the cell, with the stress corrected for the finite cutoff.", "caveats": ["Spin–orbit coupling, which is left out, may narrow this gap. In our tests on 266 insulators with bismuth, pooled over methods from PBE and r²SCAN to hybrids and G₀W₀, it took 0.45 eV off the gap in the median, and up to 1.7."]}, "structure": {"cell": {"a": 10.196}, "sites": [["Bi", "24f", 0.0148, 0.176, 0.6809], ["Ge", "2a", 0, 0, 0], ["O", "8c", 0.1012, 0.1012, 0.1012], ["O", "8c", 0.3042, 0.3042, 0.3042], ["O", "24f", 0.0118, 0.3674, 0.2461]], "relaxed_in": "rev-vdW-DF2", "starting_structure": "a measured one from the Crystallography Open Database", "before_relaxation": {"space_group": "I23", "cell": {"a": 10.145}, "sites": [["Bi", "24f", 0.0157, 0.1759, 0.6816], ["Ge", "2a", 0, 0, 0], ["O", "8c", 0.0977, 0.0977, 0.0977], ["O", "8c", 0.3019, 0.3019, 0.3019], ["O", "24f", 0.0145, 0.3655, 0.2477]]}}, "values": {"volume_Å3_per_atom": 16.06, "density_g_per_cm3": 9.09, "formation_energy_eV_per_atom": -1.381, "band_gap_eV": 2.38, "least_direct_gap_eV": 2.71, "magnetic_order": "none"}, "measured": ["Measured at an unlisted temperature: a = 10.145 Å (Abrahams et al., Journal of Chemical Physics 47, 4034, 1967; COD 1534137). The relaxed volume is 1.5% larger. In the measured cell, the relaxed fractional coordinates put every atom within 0.07 Å of its measured place. One Ge atom's 4 nearest O in the measured crystal lie at a mean of 1.72 Å, and in the relaxed one the same atoms lie at a mean of 1.79 Å. Either the calculation or the measurement may be at fault, since published coordinates are often much less sure than the cell."], "notes_on_the_results": {"notes": ["Relaxed Bi₁₂GeO₂₀: space group I23, 33 atoms in the primitive cell, 16.06 Å³ per atom, 9.09 g/cm³", "Neighbours: Bi has 5 O (3 at 2.11 to 2.25 and 2 at 2.60 to 2.63 Å) [1 more O at 3.08 Å]. Ge has 4 O at 1.79 Å [GeO₄ tetrahedron]. O1 has 1 Ge at 1.79 Å and 3 Bi at 2.63 Å. O2 has 3 Bi at 2.24 Å. O3 has 3 Bi (1 at 2.11, 1 at 2.25 and 1 at 2.60 Å, the nearest two 118° apart). The shortest Bi–Bi distance is 3.60 Å and Bi–Ge 3.72 Å.", "Formation energy: −1.381 eV per atom, from rhombohedral Bi (space group R-3m), Ge (space group Fd-3m) and O₂ molecules.", "Magnetism: no moments survive from a start with parallel spins.", "Band gap (rev-vdW-DF2): 2.38 eV, indirect, from Γ to H. The least direct gap is 2.71 eV, at a point near k = (0.6, 0, 0). Spin–orbit coupling, which is left out, may narrow this gap. In our tests on 266 insulators with bismuth, pooled over methods from PBE and r²SCAN to hybrids and G₀W₀, it took 0.45 eV off the gap in the median, and up to 1.7. Here k is in the reciprocal axes of the conventional cell."]}, "run_times": {"this_calculation": ["VASP, rev-vdW-DF2 single point (33 atoms, 2×2×2 k-mesh, spin-polarised, light settings): 2.1 min on 32 vCPUs (Intel Xeon).", "The learned potential PET-OMat, finite-difference Hessian to precondition DFT's relaxation, 2 runs (33 atoms): 11 to 12 s each on 4 vCPUs (AMD EPYC).", "VASP, rev-vdW-DF2 relaxation, 2 runs (33 atoms): 4.6 min (2×2×2 k-mesh, 4 steps) and 6.7 min (32 k-points, 3 steps) on 32 vCPUs (Intel Xeon).", "VASP, rev-vdW-DF2 single point with band energies (33 atoms, 3×3×3 k-mesh, bands at 62 k-points): 13 min on 32 vCPUs (AMD EPYC).", "Together these used 14 vCPU-hours."]}}